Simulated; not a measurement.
{"formula": "CrPt5Sb", "space_group": "P4/mmm", "property": "Mössbauer parameters", "of": {"nucleus": "121Sb"}, "method": {"name": "r²SCAN", "program": "dft", "known_error": "In our tests its isomer shifts missed 16 measured ones by 0.5 mm/s on average, and its quadrupole couplings missed 83 measured ones of various elements, three of them Sb's, by 10% in the median."}, "notes": ["The parameters are for atoms at rest. Velocities are for the γ ray of 37.13 keV. The coupling is eQVzz, for the ground level's tabulated quadrupole moment Q of −543 mb (Stone, IAEA, INDC(NDS)-0833, 2021).", "The hyperfine field rests on the calculated magnetic order, leaves out its orbital and dipolar parts, and isn't given as a value. At Sb in Pd₂MnSb it was 15% too large (Phys. Rev. C 13, OSTI 7362589).", "The isomer shift is against InSb, from the density at the nucleus by a straight line that is fitted to the measured shifts of 16 sites. In our tests that line put InSb itself at +0.47 mm/s, and not at zero. How well it ranks similar crystals hasn't been tested.", "Spin–orbit coupling is left out, which can move the gradients at and beside Pt and Sb. In our tests it moved some heavy elements' by next to nothing, and Bi's in Bi₂Se₃ by over half.", "The gradients are those of the magnetic state, whose order, uneven filling of the orbitals or slight distortion can give a site a gradient or an asymmetry that the structure's symmetry forbids.", "The remaining notes are on the crystal's structure and ground state.", "r²SCAN can give a metal moments that are too large, or that the real one lacks, and can choose the wrong order."], "structure": {"cell": {"a": 3.921, "c": 7.638}, "sites": [["Cr", "1a", 0, 0, 0], ["Pt", "1c", 0.5, 0.5, 0], ["Pt", "4i", 0, 0.5, 0.2569], ["Sb", "1d", 0.5, 0.5, 0.5]], "relaxed_in": "r²SCAN", "starting_structure": "a calculated one from the Alexandria database"}, "values": {"sites": {"Sb": {"isomer_shift_mm_per_s": 2.46, "quadrupole_coupling_mm_per_s": 1.61, "Vzz_1e21_V_per_m2": -3.67, "asymmetry": 0, "Vzz_axis": "along c", "contact_hyperfine_field_T": null}}}, "ground_state": {"method": "r²SCAN", "program": "dft", "energy_above_hull_meV_per_atom": 0, "magnetic_order": "ferromagnetic"}, "notes_on_the_results": {"notes": ["At Sb the calculation gives a contact hyperfine field of −12.0 T, counted as positive along the crystal's net spin moment.", "By Löwdin's projections, Sb's valence shell holds 1.58 s and 3.31 p electrons, of which the p orbital along the axis of Vzz holds 1.12 electrons, and the two across it 1.10 each on average. These counts move charge from anions to cations, so they compare only between sites with like neighbours, and to about 0.03 electron. In our tests an imbalance of under 0.2 electron followed the gradient poorly. In a few test crystals an s electron was worth about −19 mm/s of shift, and a p electron +1."]}, "run_times": {"this_property": ["r²SCAN single point with electric field gradients, 2 runs (7 atoms, spin-polarised): 20 s (1,536 k-points) and 56 s (3,388 k-points) on 16 vCPUs (AMD EPYC).", "r²SCAN single point (7 atoms, 784 k-points, spin-polarised): 62 s on 4 vCPUs (AMD EPYC).", "Together these used 24 vCPU-minutes."]}}